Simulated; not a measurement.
{"formula": "La6Al2SiS14", "space_group": "P3", "property": "Seebeck coefficient against doping and temperature", "of": {"carriers": "electrons"}, "method": {"name": "Boltzmann equation at a constant relaxation time, on r²SCAN's bands with spin–orbit coupling", "program": "The DFT code and BoltzTraP2 26.3.1", "known_error": "In our only tests with gaps over 1 eV in r²SCAN, on three oxides and TiCoSb, whose gaps reach 2.2 eV, it fell short of all 14 measured coefficients, typically by a third. Our checks add no k-points between the lines that a note describes, so a value can occasionally be off by several times what they show, above all where many bands cross near an edge, as in a supercell."}, "notes": ["Each mass is that of one parabolic band with as many electrons and the same conductivity or Seebeck coefficient.", "The values without an axis are for grains of all orientations side by side.", "While one sign of carrier conducts, the coefficient depends on how the relaxation time changes with energy, and not on its length. The second set of values has scattering in proportion to the density of states, which in doped crystals missed measurements by more, nearly always falling short, and sometimes had the wrong sign.", "The highest power factor is sought among the dopings of 10¹⁷ to 10²¹ per cm³ that give the coefficient the carriers' own sign, and leave the Fermi level within 0.5 eV of the gap.", "Doping only moves the Fermi level in the static crystal's bands, which is crude at 10²¹ per cm³. Phonon drag and polarons are left out, and whether the crystal can be so doped or so heated isn't calculated.", "The remaining notes are on the crystal's structure and ground state.", "The gap in r²SCAN is typically 20 to 30% too narrow, by our tests."], "values": {"net_doping_per_cm3": [1e+18, 1e+19, 1e+20, 1e+21], "seebeck_coefficient_microvolt_per_K": {"300 K": [-544, -347, -162, -22], "600 K": [-618, -420, -224, -45], "900 K": [-654, -456, -258, -68]}, "seebeck_coefficient_with_scattering_by_density_of_states_microvolt_per_K": {"300 K": [-491, -296, -125, -20], "600 K": [-588, -391, -202, -26], "900 K": [-631, -433, -237, -40]}, "seebeck_coefficient_by_axis_microvolt_per_K": {"a": {"300 K": [-535, -338, -152, -13], "600 K": [-607, -409, -213, -36], "900 K": [-644, -446, -248, -64]}, "c": {"300 K": [-556, -359, -173, -29], "600 K": [-631, -433, -237, -52], "900 K": [-665, -466, -268, -72]}}, "conductivity_over_relaxation_time_1e18_per_ohm_m_s": {"300 K": [0.026, 0.26, 2.5, 16], "600 K": [0.022, 0.22, 2.1, 15], "900 K": [0.019, 0.19, 1.8, 13]}, "conductivity_over_relaxation_time_by_axis_1e18_per_ohm_m_s": {"a": {"300 K": [0.023, 0.23, 2.1, 11], "600 K": [0.018, 0.18, 1.7, 10], "900 K": [0.014, 0.14, 1.4, 8.8]}, "c": {"300 K": [0.033, 0.33, 3.3, 27], "600 K": [0.031, 0.31, 3.0, 25], "900 K": [0.028, 0.28, 2.7, 21]}}, "fermi_level_above_the_conduction_band_bottom_eV": {"300 K": [-0.1, -0.04, 0.04, 0.24], "600 K": [-0.26, -0.14, -0.01, 0.23], "900 K": [-0.43, -0.25, -0.06, 0.2]}, "conductivity_mass_in_electron_masses": {"300 K": [1.1, 1.1, 1.1, 1.7], "600 K": [1.3, 1.3, 1.3, 1.9], "900 K": [1.5, 1.5, 1.5, 2.2]}, "seebeck_mass_in_electron_masses": {"300 K": [1.5, 1.5, 1.5, 0.73], "600 K": [1.3, 1.3, 1.3, 0.75], "900 K": [1.2, 1.2, 1.1, 0.78]}, "highest_power_factor_over_relaxation_time_1e10_W_per_m_K2_s": {"300 K": 6.4, "600 K": 11, "900 K": 14}, "doping_at_that_power_factor_per_cm3": {"300 K": 1e+20, "600 K": 2e+20, "900 K": 2e+20}, "seebeck_coefficient_at_that_power_factor_microvolt_per_K": {"300 K": -156, "600 K": -177, "900 K": -183}, "gap_of_these_bands_eV": 2.38}, "structure": {"cell": {"a": 10.287, "c": 5.895}, "sites": [["La", "3d", 0.1009, 0.2999, 0], ["La", "3d", 0.46, 0.4311, 0.5121], ["Al", "1a", 0, 0, 0.5855], ["Al", "1b", "1/3", "2/3", 0.7407], ["Si", "1c", "2/3", "1/3", 0.0915], ["S", "1a", 0, 0, 0.2122], ["S", "1c", "2/3", "1/3", 0.7348], ["S", "3d", 0.1032, 0.5817, 0.9683], ["S", "3d", 0.1818, 0.4349, 0.5103], ["S", "3d", 0.2312, 0.1468, 0.73], ["S", "3d", 0.4487, 0.1903, 0.2288]], "relaxed_in": "r²SCAN", "starting_structure": "a guess, made by putting other elements into another crystal's structure, and relaxing or resizing it with learned potentials"}, "ground_state": {"method": "r²SCAN", "program": "dft", "energy_above_hull_meV_per_atom": 0, "magnetic_order": "none"}, "notes_on_the_results": {"notes": ["The bands have a gap of 2.38 eV, against a gap of 2.40 eV without spin–orbit coupling. r²SCAN puts empty f bands too low and filled ones too high, so these results would be unreliable if the narrow f bands of La lay near a band edge, which this calculation doesn't tell.", "Within 0.3 eV of their bottom, the conduction bands have minima at a point near k = (0.67, −0.33, 0.02) (2 valleys). Here k is in the reciprocal axes of the conventional cell. Valleys with a barrier of under 15 meV between them count as one. Where two bands cross, the interpolation can make the crossing look like a valley.", "The sums count the calculated bands' states within 1.2 eV of the band edges, with BoltzTraP2's limit on the Fermi function's argument (fd._FD_XMAX) set to 60. For the second set, our script finds the mean squared velocity at each energy in bins of 0.005 meV, on up to eight randomly shifted k-meshes.", "BoltzTraP2 interpolated the bands from 372 k-points that symmetry leaves distinct, and misses further points near the edges by about 1 meV. The crystal's lattice planes lie up to 8.9 Å apart, so each k-point near a band edge was put on a line of 16 across the zone, at right angles to those planes. As a check, the sums were repeated with lines of half as many, with other random shifts. That changes the given tables of Seebeck coefficients and conductivities by 1% or less, with a coefficient's size taken as at least 86 μV/K and at most 500."]}, "run_times": {"this_property": ["r²SCAN+SOC single point with band energies, 3 runs (23 atoms, 24 k-points): from 71 s (bands at 22 k-points) to 2.5 min (bands at 82 k-points) on 16 vCPUs (Intel Xeon), summing to 5.8 min.", "r²SCAN+SOC single point with band energies, 2 runs (23 atoms, 24 k-points, bands at 144 k-points): 4.1 to 7.5 min each on 16 vCPUs (Intel Xeon).", "BoltzTraP2, band interpolation and Boltzmann transport, 2 runs (23 atoms, 66 bands): 26 s (174 irreducible k-points) and 32 s (372 irreducible k-points) on 4 vCPUs (AMD EPYC).", "BoltzTraP2, band interpolation and search for valleys (23 atoms, 66 bands, 90 irreducible k-points): 2 s on 4 vCPUs (Intel Xeon).", "Together these used 4.7 vCPU-hours."]}}